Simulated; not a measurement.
{"formula": "RbMnUSe3", "space_group": "Cmcm", "property": "a calculation that gave no result", "of": {"calculation": "a sum over the Fermi surface"}, "method": {"name": "a sum over the Fermi surface, for the crystal as relaxed in r²SCAN+rVV10", "program": "dft"}, "notes": ["The remaining notes are on the crystal's structure and ground state.", "A partly filled 5f shell has several states in r²SCAN, and a calculation can end in one that is up to 0.1 eV per atom above the lowest, with another gap and another ranking of the magnetic orders.", "The ground state's moments on uranium are the spins alone, without the orbital moments that spin–orbit coupling brings. The real moments on uranium, and their order, may be quite different, or they may vanish.", "r²SCAN puts the filled 5f levels of uranium too high and the empty ones too low, which can close a gap, and then makes its magnetic order unreliable.", "Without a U, r²SCAN+rVV10 can turn an insulating sulfide or selenide with moments into a metal, as r²SCAN did GaV₄S₈ in our tests, though most such metals had no gap in HSE06 either.", "r²SCAN+rVV10 can give a metal moments that are too large, or that the real one lacks, and can choose the wrong order."], "caution": "The crystal's structure or ground state is in some doubt; see the notes after the results.", "structure": {"cell": {"a": 4.18, "b": 15.022, "c": 11.094}, "sites": [["Rb", "4c", 0, 0.2596, 0.25], ["Mn", "4c", 0, 0.5398, 0.25], ["U", "4a", 0, 0, 0], ["Se", "4c", 0, 0.9408, 0.25], ["Se", "8f", 0, 0.3717, 0.5608]], "relaxed_in": "r²SCAN+rVV10", "starting_structure": "a calculated one from the Open Quantum Materials Database"}, "ground_state": {"method": "r²SCAN+rVV10", "program": "dft", "energy_above_hull_meV_per_atom": 10, "magnetic_order": "ferrimagnetic", "kind_of_order_is_decided_in_this_method": false}, "notes_on_the_results": {"notes": ["The sums over the Fermi surface didn't settle. Its pockets are too small for the densest k-meshes that were used.", "The remaining notes are on the crystal's structure and ground state.", "The magnetic order is undecided, since the lowest states are too close to rank with confidence."]}, "run_times": {"this_calculation": ["r²SCAN+rVV10 single point with band energies, 35 runs (12 atoms, 288 k-points, spin-polarised): from 1.7 min (bands at 134 k-points) to 15 min (bands at 662 k-points) on 16 vCPUs, summing to 3.9 h.", "BoltzTraP2, band interpolation and Boltzmann transport, 5 runs (12 atoms, 6 bands): from 3 s (64 irreducible k-points) to 19 s (1,985 irreducible k-points) on 4 vCPUs (Intel Xeon), summing to 35 s.", "BoltzTraP2, band interpolation and Boltzmann transport, 2 runs (12 atoms, 6 bands): 86 s (5,031 irreducible k-points) and 15 min (14,110 irreducible k-points) on 32 vCPUs (AMD EPYC).", "Together these used 71 vCPU-hours."]}}